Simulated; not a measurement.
{"formula": "Cu5Zn5Ga2", "space_group": "R-3m", "property": "relaxed structure and formation energy", "method": {"name": "r²SCAN", "program": "dft", "known_error": "On alloys and other crystals with few anions or none in our tests, it missed measured formation enthalpies by 0.05 eV per atom and volumes by 1.5% on average. Its competing phases and elements may have used any of our builds. Put on one zero, their energies agreed within 0.13 meV per atom in nine of ten, but about one magnetic run in fifty ended in another state."}, "notes": ["The hull is built from a list of measured and predicted phases of these elements, in the same method. Most of those were relaxed by a learned potential and then loosely by DFT, which in a few left the potential's cell as it was.", "In our tests the cohesive energies of 22 transition metals missed by 0.4 eV per atom on average, and a compound carries its elements' errors in proportion.", "The states at the Fermi level are averaged over about 0.1 eV.", "A label such as Cu1 counts that element's sites, in the structure's order.", "The formation energy is relative to fcc Cu, hcp Zn and α-Ga.", "Our list of phases has no other structure of this formula, so none was compared."], "structure": {"cell": {"a": 4.125, "c": 33.386}, "sites": [["Cu", "3a", 0, 0, 0], ["Cu", "6c", 0, 0, 0.1475], ["Cu", "6c", 0, 0, 0.3792], ["Zn", "3b", 0, 0, 0.5], ["Zn", "6c", 0, 0, 0.221], ["Zn", "6c", 0, 0, 0.3033], ["Ga", "6c", 0, 0, 0.0751]], "relaxed_in": "r²SCAN", "before_relaxation": {"source": "a calculated one from the Alexandria database", "space_group": "C2/m", "cell": {"a": 7.203, "b": 4.215, "c": 11.583, "beta": 101.98}, "sites": [["Cu", "2a", 0, 0, 0], ["Cu", "4i", 0.1453, 0, 0.4427], ["Cu", "4i", 0.3782, 0, 0.1403], ["Zn", "2d", 0, 0.5, 0.5], ["Zn", "4i", 0.2273, 0, 0.6629], ["Zn", "4i", 0.3045, 0, 0.9114], ["Ga", "4i", 0.0722, 0, 0.2256]]}}, "values": {"formation_energy_eV_per_atom": -0.059, "energy_above_hull_meV_per_atom": 65, "cohesive_energy_eV_per_atom": 2.77, "band_gap_eV": 0.0, "states_at_fermi_level_per_eV_per_atom": 0.21, "unenhanced_sommerfeld_coefficient_mJ_per_K2_per_mol_of_atoms": 0.49, "density_g_per_cm3": 7.94, "volume_Å3_per_atom": 13.67, "magnetic_order": "none", "dimensions_of_bonding": 3, "is_polar": false, "nearest_neighbours_Å": {"Cu–Ga": 2.42, "Cu–Zn": 2.44}, "neighbours": {"Cu1": "2 Ga at 2.51 Å, 6 Zn at 2.58 Å and 6 Cu at 2.83 Å", "Cu2": "1 Ga at 2.42 Å, 7 Zn (1 at 2.46, 3 at 2.47 and 3 at 2.65 Å) and 3 Cu at 2.70 Å", "Cu3": "4 Zn (3 at 2.44 and 1 at 2.53 Å), 3 Ga at 2.57 Å and 3 Cu at 2.83 Å", "Zn1": "6 Cu at 2.47 Å and 6 Zn at 2.99 Å", "Zn2": "4 Cu (1 at 2.46 and 3 at 2.65 Å), 3 Ga at 2.69 Å and 4 Zn (1 at 2.75 and 3 at 2.99 Å)", "Zn3": "7 Cu (3 at 2.44, 1 at 2.53 and 3 at 2.58 Å), 1 Zn at 2.75 Å and 3 Ga at 2.82 Å", "Ga": "5 Cu (1 at 2.42, 1 at 2.51 and 3 at 2.57 Å) and 6 Zn (3 at 2.69 and 3 at 2.82 Å)"}, "lowest_mixture_of_other_formulas": [{"formula": "Cu5Zn8", "space_group": "I-43m", "share_of_atoms": 0.587, "formation_energy_eV_per_atom": -0.126, "structure_is_from": "the Materials Project"}, {"formula": "Cu2ZnGa2", "space_group": "P-3m1", "share_of_atoms": 0.276, "formation_energy_eV_per_atom": -0.12, "structure_is_by_analogy": true}, {"formula": "Cu10Ga7", "space_group": "C2/m", "share_of_atoms": 0.137, "formation_energy_eV_per_atom": -0.121, "structure_is_by_analogy": true}], "energy_above_that_mixture_meV_per_atom": 65}, "notes_on_the_results": {"notes": ["DFT reaches this structure both by itself and after a learned potential has taken the relaxation's first steps. No distortion of lower symmetry was looked for, except any that an order of spins or orbitals brings, so the crystal may be unstable against one.", "The crystal's relaxation began in space group C2/m with 12 atoms in the primitive cell, and ended within 0.03 Å of the higher symmetry of space group R-3m.", "No lower state came from starting with parallel spins."]}, "run_times": {"relaxation_and_ground_state": ["The learned potential PET-MAD, first guess at the structure, which DFT may not use (12 atoms): 17 s on 4 vCPUs (Intel Xeon).", "r²SCAN single point, 3 runs (12 atoms): from 18 s (60 k-points, spin-polarised) to 37 s (64 k-points, spin-polarised) on 4 vCPUs (Intel Xeon), summing to 74 s.", "r²SCAN single point, 2 runs (12 atoms, 200 k-points, spin-polarised, light settings): 18 to 20 s each on 16 vCPUs (Intel Xeon).", "r²SCAN relaxation, 3 runs (12 atoms): from 7 s (96 k-points, 5 steps) to 41 s (576 k-points, 4 steps) on 16 vCPUs, summing to 58 s.", "r²SCAN single point with band energies (12 atoms, 300 k-points, bands at 365 k-points): 11 s on 16 vCPUs (AMD EPYC).", "Together these used 35 vCPU-minutes."]}}